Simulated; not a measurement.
{"formula": "HfVAl", "space_group": "Cmcm", "property": "relaxed structure and formation energy", "method": {"name": "r²SCAN", "program": "dft", "known_error": "On magnetic metals in our tests, it missed measured formation enthalpies by 0.08 eV per atom and volumes by 2% on average. Its competing phases and elements may have used any of our builds. Put on one zero, their energies agreed within 0.13 meV per atom in nine of ten, but about one magnetic run in fifty ended in another state."}, "notes": ["A learned potential took the relaxation's first steps, and DFT finished it. No distortion of lower symmetry was looked for, except any that an order of spins or orbitals brings, so the crystal may be unstable against one.", "The values with spin–orbit coupling rest on a further run, with no atom moved and the spins started along c. All the others leave it out.", "The hull is built from a list of measured and predicted phases of these elements, in the same method. Most of those were relaxed by a learned potential and then loosely by DFT, which in a few left the potential's cell as it was.", "In our tests the cohesive energies of 22 transition metals missed by 0.4 eV per atom on average, and a compound carries its elements' errors in proportion.", "The states at the Fermi level are averaged over about 0.1 eV.", "The formation energy is relative to hcp Hf, bcc V and fcc Al.", "r²SCAN can give a metal moments that are too large, or that the real one lacks, and can choose the wrong order."], "structure": {"cell": {"a": 3.277, "b": 13.912, "c": 4.522}, "sites": [["Hf", "4c", 0, 0.0768, 0.25], ["V", "4c", 0, 0.7384, 0.25], ["Al", "4c", 0, 0.3868, 0.25]], "relaxed_in": "r²SCAN", "before_relaxation": {"source": "a calculated one from the Alexandria database", "space_group": "C2/m", "cell": {"a": 13.904, "b": 3.295, "c": 4.478, "beta": 90.35}, "sites": [["Hf", "4i", 0.0768, 0, 0.2516], ["V", "4i", 0.261, 0, 0.7352], ["Al", "4i", 0.3857, 0, 0.2467]]}}, "values": {"formation_energy_eV_per_atom": -0.284, "energy_above_hull_meV_per_atom": 71, "cohesive_energy_eV_per_atom": 5.16, "band_gap_eV": 0.0, "states_at_fermi_level_per_eV_per_atom": 0.55, "unenhanced_sommerfeld_coefficient_mJ_per_K2_per_mol_of_atoms": 1.3, "density_g_per_cm3": 8.26, "volume_Å3_per_atom": 17.18, "magnetic_order": "antiferromagnetic", "kind_of_order_is_decided_in_this_method": true, "net_moment_μB_per_formula_unit": 0.0, "formation_energy_with_spin_orbit_eV_per_atom": -0.285, "band_gap_with_spin_orbit_eV": 0.0, "states_at_fermi_level_with_spin_orbit_per_eV_per_atom": 0.56, "dimensions_of_bonding": 3, "is_polar": false, "nearest_neighbours_Å": {"V–Al": 2.64, "Hf–V": 2.78}, "neighbours": {"Hf": "4 V (2 at 2.78 and 2 at 3.42 Å), 6 Al (4 at 2.84 and 2 at 3.11 Å) and 4 Hf (2 at 3.11 and 2 at 3.28 Å)", "V": "4 Al (2 at 2.64 and 2 at 2.85 Å), 4 Hf (2 at 2.78 and 2 at 3.42 Å) and 6 V (4 at 2.81 and 2 at 3.28 Å)", "Al": "4 V (2 at 2.64 and 2 at 2.85 Å), 6 Hf (4 at 2.84 and 2 at 3.11 Å) and 2 Al at 3.28 Å [distorted anticuboctahedron]"}, "lowest_mixture_of_other_formulas": [{"formula": "Hf4Al3", "space_group": "P6/mmm", "share_of_atoms": 0.518, "formation_energy_eV_per_atom": -0.446, "structure_is_from": "the Materials Project"}, {"formula": "V3Al", "space_group": "Fm-3m", "share_of_atoms": 0.444, "formation_energy_eV_per_atom": -0.278, "structure_is_from": "our own calculations"}, {"formula": "Hf", "share_of_atoms": 0.037}], "energy_above_that_mixture_meV_per_atom": 71}, "notes_on_the_results": {"notes": ["The crystal's relaxation began in space group C2/m with 6 atoms in the primitive cell, and ended within 0.03 Å of the higher symmetry of space group Cmcm.", "Another structure of this formula, one built by analogy with a form of HfMnAl, in space group Amm2, lies 36 meV per atom below the crystal. That structure has a formation energy of −0.319 eV per atom and 17.2 Å³ per atom, and is listed with 12 atoms in its primitive cell. On its own mesh of k-points, that structure's gap is zero in r²SCAN."]}, "run_times": {"relaxation_and_ground_state": ["The learned potential PET-OMat, first guess at the structure, which DFT may not use (6 atoms): 5 s on 4 vCPUs (AMD EPYC).", "r²SCAN single point, 10 runs (6 atoms): from 12 s (336 k-points, light settings) to 44 s (336 k-points, spin-polarised, light settings) on 4 vCPUs (Intel Xeon), summing to 4.3 min.", "r²SCAN single point, 13 runs (spin-polarised): from 6 s (12 atoms, 180 k-points, light settings) to 40 s (12 atoms, 168 k-points, light settings) on 16 vCPUs, summing to 4.3 min.", "r²SCAN relaxation, 7 runs: from 7 s (6 atoms, 360 k-points, 9 steps) to 45 s (6 atoms, 360 k-points, spin-polarised, 9 steps) on 16 vCPUs, summing to 3.9 min.", "r²SCAN single point with band energies (12 atoms, 432 k-points, bands at 308 k-points, spin-polarised): 61 s on 16 vCPUs (Intel Xeon).", "r²SCAN single point with density of states (12 atoms, 100 k-points, 800-point k-mesh for the density of states, spin-polarised): 29 s on 16 vCPUs (Intel Xeon).", "r²SCAN+SOC single point with density of states (12 atoms, 100 k-points, 800-point k-mesh for the density of states): 2.2 min on 16 vCPUs (Intel Xeon).", "Together these used 3.5 vCPU-hours."]}}